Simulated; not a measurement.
{"material": "amorphous Sb₁₆Si₈Te₅₄.₇S₂₁.₃", "family": "chalcogenide glasses", "design": {"Ge": 0, "As": 0, "Sb": 16, "Si": 8, "Ga": 0, "chalcogens": {"Te": 72, "S": 28}}, "nominal_atomic_percent": {"Sb": 16, "Si": 8, "Te": 54.72, "S": 21.28}, "method": "One small cell of this glass, which a learned potential quenched from the melt. r²SCAN-D3 in the DFT code relaxed the atoms without spin, in a cell whose volume the potential had set, and HSE06 was run on the result. A gap lies between a cell's highest filled and lowest empty levels at Γ. The gap without tail states leaves about four orbitals per hundred atoms out of each band. The formation energy is from the elements' crystals, with no correction. The quench is many orders of magnitude faster than any real melt's, and the glass has no hydrogen or pores, so a deposited film may be denser or lighter. This composition may crystallise or unmix when it is really melted. In tests r²SCAN-D3 lowered the potential's resting cells by 20 to 75 meV/atom, so the potential's structures are approximate. No glass with Sb and without Ge was compared with measurements. In such selenides this potential has given Sb four Se at 2.72 Å, where measured Ge–Ga–Sb–Se glasses have three at 2.58 Å, so this network may be its artefact.", "check_against_measurements": "None of these values has been checked against measurements.", "atoms_in_the_cell": {"S": 17, "Sb": 12, "Si": 6, "Te": 43}, "shows_crystalline_order": false, "formation_energy_ev_per_atom": -0.111, "r2scan_gap_ev": 0.471, "r2scan_gap_without_tail_states_ev": 1.187, "hse06_gap_ev": 0.623, "hse06_gap_without_tail_states_ev": 1.537, "relaxation": {"converged": true, "steps": 20, "energy_change_ev": -3.024, "largest_force_left_ev_per_angstrom": 0.055}, "structure_from_the_learned_potential": {"cubic_cell_side_angstrom": 13.737, "positions_angstrom": {"S": [[10.252, 6.626, 9.276], [12.905, 8.208, 11.052], [5.013, 11.305, 7.633], [0.726, 11.627, 1.407], [0.154, 7.424, 0.726], [2.258, 4.328, 4.737], [0.76, 5.096, 12.282], [11.153, 11.368, 1.234], [5.427, 5.523, 3.944], [13.665, 6.891, 6.575], [10.145, 7.691, 6.075], [11.322, 9.799, 8.671], [2.985, 5.099, 1.361], [11.131, 5.991, 12.641], [7.814, 8.787, 8.394], [12.607, 12.872, 4.12], [13.642, 4.146, 1.95]], "Sb": [[10.088, 9.724, 4.617], [3.885, 9.604, 6.27], [12.958, 11.309, 13.216], [11.179, 3.865, 7.783], [12.281, 5.17, 5.407], [13.695, 11.47, 5.947], [0.318, 2.847, 5.519], [6.775, 5.005, 1.92], [4.843, 13.722, 5.277], [7.435, 10.953, 7.104], [7.046, 6.561, 5.436], [7.072, 6.949, 11.727]], "Si": [[13.136, 6.731, 12.584], [1.001, 5.457, 0.647], [9.863, 8.373, 8.075], [12.761, 11.366, 2.651], [10.875, 7.498, 11.14], [1.895, 3.832, 2.718]], "Te": [[6.55, 4.732, 9.031], [4.74, 1.013, 9.222], [9.335, 5.877, 2.894], [13.005, 0.353, 12.694], [3.456, 0.08, 13.042], [5.242, 8.742, 10.352], [6.637, 9.475, 4.583], [1.446, 9.514, 8.118], [0.591, 3.327, 8.368], [1.766, 11.832, 9.579], [8.224, 12.274, 9.923], [6.19, 7.554, 0.73], [2.388, 10.554, 12.161], [12.883, 9.165, 3.961], [6.618, 10.955, 13.628], [12.048, 0.193, 10.113], [11.268, 1.407, 6.339], [3.88, 8.595, 2.134], [4.647, 4.801, 11.444], [4.957, 6.34, 7.435], [9.632, 8.468, 1.988], [2.453, 1.358, 10.811], [8.32, 12.601, 3.076], [7.731, 0.133, 5.487], [6.108, 2.749, 12.599], [8.439, 4.201, 12.831], [4.165, 2.259, 6.82], [2.549, 11.368, 4.468], [1.336, 5.989, 8.305], [10.105, 2.134, 10.69], [10.829, 11.676, 7.225], [5.809, 12.741, 11.645], [4.923, 1.492, 2.886], [2.194, 1.299, 2.557], [8.298, 4.0, 6.748], [8.492, 0.888, 1.149], [0.936, 13.699, 7.424], [2.939, 7.884, 11.572], [8.165, 1.126, 8.915], [9.926, 2.971, 4.224], [9.104, 9.088, 11.948], [4.45, 11.236, 1.641], [10.958, 1.922, 1.773]]}}, "structure_relaxed_by_dft": {"cubic_cell_side_angstrom": 13.737, "positions_angstrom": {"S": [[10.033, 6.619, 9.313], [12.899, 7.973, 10.901], [4.962, 11.346, 7.657], [0.596, 11.34, 1.527], [0.104, 7.384, 0.525], [2.209, 4.547, 4.688], [0.639, 4.867, 12.283], [10.94, 10.986, 1.513], [5.3, 5.763, 3.964], [13.138, 6.838, 7.046], [9.984, 7.616, 6.129], [11.282, 9.694, 8.663], [2.939, 5.248, 1.308], [11.037, 5.908, 12.552], [7.691, 8.958, 8.433], [12.628, 12.918, 4.054], [13.65, 4.214, 1.989]], "Sb": [[9.897, 9.625, 4.66], [4.088, 9.239, 6.704], [13.194, 10.732, 13.157], [10.868, 3.85, 7.492], [12.232, 5.229, 5.304], [13.11, 11.651, 6.162], [0.304, 2.961, 5.387], [6.535, 5.273, 1.843], [4.739, 13.63, 5.019], [7.332, 11.055, 6.999], [7.078, 6.547, 5.439], [7.109, 6.885, 11.78]], "Si": [[13.056, 6.543, 12.448], [0.956, 5.426, 0.583], [9.686, 8.377, 8.112], [12.606, 11.224, 2.765], [10.775, 7.516, 11.13], [1.939, 3.939, 2.715]], "Te": [[6.67, 4.626, 9.107], [5.138, 1.46, 9.107], [9.031, 5.857, 3.083], [13.311, 13.539, 12.984], [3.516, 0.362, 12.569], [5.158, 8.678, 10.527], [6.67, 9.611, 4.626], [1.475, 9.542, 8.048], [0.623, 3.314, 8.157], [1.797, 12.009, 9.288], [8.591, 12.331, 10.268], [6.356, 7.809, 0.624], [2.167, 10.713, 12.165], [12.904, 9.271, 4.372], [6.498, 11.819, 0.066], [12.878, 0.82, 10.485], [11.237, 1.383, 6.177], [3.856, 8.805, 2.222], [4.69, 4.969, 11.417], [4.924, 6.039, 7.604], [9.946, 8.39, 2.123], [2.448, 1.464, 10.264], [8.667, 12.636, 3.052], [7.545, 0.257, 5.188], [5.923, 2.772, 12.642], [8.33, 4.055, 12.974], [4.415, 2.258, 6.57], [2.509, 9.809, 4.429], [1.364, 6.0, 8.138], [10.574, 2.378, 11.223], [10.617, 11.964, 8.132], [5.369, 12.362, 11.285], [4.957, 1.469, 2.654], [2.261, 1.517, 2.147], [8.083, 3.868, 6.614], [8.619, 0.748, 1.003], [1.458, 13.409, 6.743], [2.879, 8.035, 11.876], [8.72, 1.224, 9.502], [10.349, 2.912, 3.908], [9.23, 9.192, 12.05], [4.425, 11.535, 1.772], [11.086, 1.889, 1.479]]}}, "run_times": ["a learned potential's quench at 0.5 K/ps in LAMMPS, 4 melts to a run, 4 runs (399 to 400 atoms): 7,225 to 7,581 s each on 4 vCPUs (AMD EPYC).", "a learned potential's quench of 6 small cells in LAMMPS (78 atoms): 310 s on 4 vCPUs (AMD EPYC).", "r²SCAN-D3 relaxation, 6 runs (78 to 83 atoms): 140 to 491 s each on 16 vCPUs (AMD EPYC, Intel Xeon).", "r²SCAN-D3 single point, 6 runs (78 to 83 atoms): 10 to 14 s each on 16 vCPUs (AMD EPYC, Intel Xeon).", "HSE06 single point, 6 runs (78 to 83 atoms): 26 to 106 s each on 16 vCPUs (AMD EPYC)."]}